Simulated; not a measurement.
{"formula": "Ba3Ga2NbO9", "space_group": "P-3m1", "property": "Bader charges", "method": {"name": "r²SCAN, with Bader's analysis of the density", "program": "our DFT code", "known_error": "In our tests on over 100 crystals, our DFT code's and VASP's mean charges of an element differed by 0.01 e in the median, and by about 0.3 e at most, in perchlorates, where our DFT code's match a calculation with all the electrons."}, "notes": ["Sites are numbered by element in the order of the structure's list, and are given only where an element's atoms differ by 0.05 e or more.", "A Bader charge is not an oxidation state: in a salt it's usually smaller, and in an alloy it also counts how the atoms share the space.", "Our own script averages the atoms' charges, and gives any maximum of the density on a bond between two like atoms of a non-metal or metalloid to those atoms.", "Electrons between the atoms, as in an electride, count as an atom's unless the density has a maximum there.", "The remaining notes are on the crystal's structure and ground state.", "r²SCAN can give a metal moments that are too large, or that the real one lacks, and can choose the wrong order."], "caution": "The crystal's structure or ground state is in some doubt; see the notes after the results.", "values": {"mean_charges_e": {"Ba": 1.58, "Ga": 1.99, "Nb": 2.81, "O": -1.28}, "charges_of_unlike_sites_e": {"O1": -1.22, "O2": -1.32}, "mean_basin_volumes_Å3": {"Ba": 20.5, "Ga": 7.1, "Nb": 8.8, "O": 12.3}}, "structure": {"cell": {"a": 5.671, "c": 7.026}, "sites": [["Ba", "1a", 0, 0, 0], ["Ba", "2d", "1/3", "2/3", 0.3268], ["Ga", "2d", "1/3", "2/3", 0.8298], ["Nb", "1b", 0, 0, 0.5], ["O", "3e", 0.5, 0, 0], ["O", "6i", 0.1658, 0.8342, 0.6645]], "relaxed_in": "r²SCAN", "starting_structure": "a calculated one from the Alexandria database"}, "ground_state": {"method": "r²SCAN", "program": "our DFT code", "energy_above_hull_meV_per_atom": 68, "magnetic_order": "ferromagnetic", "kind_of_order_is_decided_in_this_method": false}, "notes_on_the_results": {"notes": ["The remaining notes are on the crystal's structure and ground state.", "The magnetic order is undecided, since the lowest states are too close to rank with confidence.", "The ground state's Fermi level lies about 0.3 eV below a gap of about 3.5 eV, with 1 hole between them for every 15 atoms. The crystal's carriers and moments are those of holes in its anions' p bands. A functional without exact exchange spreads such holes too far, and so can a hybrid on the same symmetric structure. A real crystal would probably trap them, on single anions or in bonds between two, and not be a magnetic metal."]}, "run_times": {"this_property": ["Our DFT code, r²SCAN single point with Bader charges (15 atoms, 486 k-points, spin-polarised): 14 s on 16 vCPUs (AMD EPYC)."]}}